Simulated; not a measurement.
{"formula": "C13H10ClFO3S2", "space_group": "P-1", "property": "orbital make-up of the electronic states", "method": {"name": "r²SCAN+rVV10, with Löwdin's projections of the states", "program": "our DFT code", "known_error": "In our tests on 61 crystals, our DFT code and VASP agreed within 0.05 eV on a centre and 1 point on a share nine times in ten, but another choice of orbitals often changes a share by 10 to 60% of itself, and typically moves a centre by 0.1 eV, or by 0.3 for an early metal's d and 0.7 for a metal's p."}, "notes": ["Our DFT code projects the states on free atoms' orbitals, made orthogonal by Löwdin's method, and our own script averages over energy, so counts and shares are approximate.", "A shell's centre is the mean energy of the middle 80% of its filled states, over all its element's atoms, and its marks are the means around their 10% and 90% points. Its count includes its share of the bonds, so a formally empty shell has one too.", "Energies are from the valence-band top, and states are counted down to −12 eV. A shell may have gaps between its marks, so its centre is a mean and needn't be a level. Weight in a distant band can pull a mark far out, and the centre too.", "The shares of the highest filled and the lowest empty state are means over any states that are degenerate with them. Those within 0.3 eV can differ, since a flatter band nearby can outweigh that state.", "The rest of the states lies in shells that aren't named, such as most elements' outer s, or in no orbital, as between the atoms.", "The remaining notes are on the crystal's structure and ground state.", "In a crystal of molecules, the gap in r²SCAN+rVV10 was typically 35 to 45% narrower than by G₀W₀ in our tests."], "caution": "Some of these results are doubtful; see the notes after them.", "structure": {"cell": {"a": 7.49, "b": 9.217, "c": 9.953, "alpha": 87.32, "beta": 81.94, "gamma": 72.06}, "sites": [["C", "2i", 0.0243, 0.0502, 0.1745], ["C", "2i", 0.068, 0.7179, 0.0116], ["C", "2i", 0.0636, 0.4456, 0.7856], ["C", "2i", 0.1226, 0.2111, 0.0036], ["C", "2i", 0.1657, 0.878, 0.8397], ["C", "2i", 0.1674, 0.0931, 0.0987], ["C", "2i", 0.2099, 0.3336, 0.351], ["C", "2i", 0.2127, 0.7612, 0.9326], ["C", "2i", 0.2242, 0.2029, 0.4525], ["C", "2i", 0.2407, 0.358, 0.8111], ["C", "2i", 0.2805, 0.2521, 0.9226], ["C", "2i", 0.3291, 0.7332, 0.4363], ["C", "2i", 0.4099, 0.3794, 0.7236], ["H", "2i", 0.1442, 0.2426, 0.5513], ["H", "2i", 0.1717, 0.1158, 0.4161], ["H", "2i", 0.2674, 0.4192, 0.3841], ["H", "2i", 0.2356, 0.6918, 0.3844], ["H", "2i", 0.2834, 0.2917, 0.2511], ["H", "2i", 0.3146, 0.0332, 0.1081], ["H", "2i", 0.2562, 0.8468, 0.4762], ["H", "2i", 0.3597, 0.7087, 0.946], ["H", "2i", 0.3715, 0.1504, 0.4682], ["H", "2i", 0.3816, 0.6547, 0.5173], ["O", "2i", 0.4438, 0.198, 0.9507], ["O", "2i", 0.4457, 0.4994, 0.7089], ["O", "2i", 0.5137, 0.2514, 0.659], ["S", "2i", 0.0415, 0.584, 0.6587], ["S", "2i", 0.1445, 0.5716, 0.1274], ["Cl", "2i", 0.337, 0.9404, 0.7439], ["F", "2i", 0.0662, 0.9356, 0.2643]], "relaxed_in": "r²SCAN+rVV10", "starting_structure": "a measured one from the Crystallography Open Database"}, "values": {"filled_shells": {"C 2p": {"electrons_per_atom": 2.6, "centre_eV": -5.39, "lower_mark_eV": -9.6, "upper_mark_eV": -1.6}, "H 1s": {"electrons_per_atom": 0.7, "centre_eV": -5.47, "lower_mark_eV": -10.1, "upper_mark_eV": -3.0}, "O 2p": {"electrons_per_atom": 4.4, "centre_eV": -3.68, "lower_mark_eV": -7.4, "upper_mark_eV": -0.6}, "S 3p": {"electrons_per_atom": 3.8, "centre_eV": -3.31, "lower_mark_eV": -7.6, "upper_mark_eV": -0.3}, "Cl 3p": {"electrons_per_atom": 5.0, "centre_eV": -3.48, "lower_mark_eV": -6.9, "upper_mark_eV": -1.6}, "F 2p": {"electrons_per_atom": 5.2, "centre_eV": -6.26, "lower_mark_eV": -9.4, "upper_mark_eV": -3.5}}, "shares_within_0.3_eV_of_the_valence_band_top_percent": {"C 2p": 41, "S 3p": 38, "O 2p": 16, "H 1s": 2, "F 2p": 1, "Cl 3p": 1, "the rest": 1}, "shares_within_0.3_eV_of_the_conduction_band_bottom_percent": {"C 2p": 64, "O 2p": 16, "S 3p": 14, "Cl 3p": 1, "H 1s": 1, "the rest": 4}, "shares_of_the_highest_filled_state_percent": {"C 2p": 45, "S 3p": 33, "O 2p": 18, "F 2p": 1, "H 1s": 1, "the rest": 1}, "shares_of_the_lowest_empty_state_percent": {"C 2p": 64, "O 2p": 16, "S 3p": 14, "H 1s": 1, "Cl 3p": 1, "the rest": 4}}, "ground_state": {"method": "r²SCAN+rVV10", "program": "our DFT code", "energy_above_hull_meV_per_atom": 258, "magnetic_order": "none"}, "notes_on_the_results": {"notes": ["What a shell has below the lowest energy that is counted, as in the 2s bands of N, O and F, is left out, so its count can be short. That limit may run through a band here, so the marks and centres of H 1s may depend on it.", "The remaining notes are on the crystal's structure and ground state.", "Its volume ends 7% smaller than in the measured structure from which it began. The calculation leaves out thermal and zero-point expansion."]}, "run_times": {"this_property": ["Our DFT code, r²SCAN+rVV10 single point with density of states (60 atoms, 36 k-points, 336-point k-mesh for the density of states): 1.9 min on 16 vCPUs (AMD EPYC)."]}}